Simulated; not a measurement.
{"formula": "Ag2(O2)F3", "space_group": "P-1", "property": "surface energy and work function", "of": {"face": "(0 1 2)", "termination": "O, with F at 0.22 Å beneath it as cut"}, "method": {"name": "r²SCAN on a slab", "program": "dft"}, "notes": ["The slab is bare and stoichiometric. A learned potential (PET-OMat) chose its cut and starting positions, from which r²SCAN relaxed it.", "The remaining notes are on the crystal's structure and ground state.", "r²SCAN can give a metal moments that are too large, or that the real one lacks, and can choose the wrong order."], "caution": "Some of these results are doubtful; see the notes after them.", "values": {"surface_energy_J_per_m2": null, "work_function_eV": null}, "structure": {"cell": {"a": 3.689, "b": 5.72, "c": 4.777, "alpha": 76.64, "beta": 83.76, "gamma": 84.52}, "sites": [["Ag", "2i", 0.331, 0.2935, 0.8474], ["O", "2i", 0.4013, 0.9382, 0.4577], ["F", "1a", 0, 0, 0], ["F", "2i", 0.2387, 0.4649, 0.2423]], "relaxed_in": "r²SCAN", "starting_structure": "a calculated one from the Alexandria database", "slab": {"atoms": 84, "thickness_A": 14.0, "surface_cell": {"a": 7.38, "b": 11.74, "gamma": 74.6}}}, "ground_state": {"method": "r²SCAN", "program": "dft", "energy_above_hull_meV_per_atom": 77, "magnetic_order": "antiferromagnetic", "kind_of_order_is_decided_in_this_method": false}, "notes_on_the_results": {"notes": ["More than 3.5 Å below the face, neighbouring atoms move 1.3 Å against each other as the slab relaxes, so it may no longer be a piece of this crystal. The relaxed slab lies lower in energy than the crystal. So its figures are unreliable, and none is given as a value.", "The cut breaks 4.8 Ag–F (2.30 Å) and 4.8 Ag–O (2.28 Å) bonds per nm², besides 4.8 Ag–F (2.88 Å) contacts, for the two new faces together.", "The remaining notes are on the crystal's structure and ground state.", "The magnetic order is undecided, since the lowest states are too close to rank with confidence.", "The crystal's O₂ or O₃ groups have unpaired electrons, which r²SCAN spreads into a band. The superoxides of K, Rb and Cs are really insulators (Kováčik et al., 2012, arXiv:1206.1423), and this crystal may well be one too."], "on_the_method": {"known_error": "None applies, since it gives no value."}}, "run_times": {"this_property": ["The learned potential PET-OMat, first guess at the structure, which DFT may not use (14 atoms): 10 s on 4 vCPUs (AMD EPYC).", "The learned potential PET-OMat, screening and relaxations of candidate slabs, 4 runs: from 4.0 min (at most 96 atoms, 1 face) to 15 min (at most 96 atoms, 15 faces) on 16 vCPUs (AMD EPYC), summing to 32 min.", "r²SCAN relaxation in a fixed cell, 3 runs (spin-polarised, cell with vacuum): from 4.4 min (42 atoms, 36 k-points, 9 steps) to 10 min (42 atoms, 42 k-points, 32 steps) on 16 vCPUs (AMD EPYC), summing to 23 min.", "r²SCAN single point, 6 runs (spin-polarised): from 1.7 min (14 atoms, 1,120 k-points) to 6.7 min (84 atoms, 40 k-points, cell with vacuum) on 16 vCPUs, summing to 18 min.", "r²SCAN single point with band energies (42 atoms, 72 k-points, bands at 20 k-points, spin-polarised, cell with vacuum): 11 min on 16 vCPUs (Intel Xeon).", "Together these used 22 vCPU-hours.", "These runs were for 3 cuts of its faces together."]}}